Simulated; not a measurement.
{"fragment": "Mo(CH3)Cl3", "formula": "MoCH3Cl3", "face": "Mo(321)", "about": "Part of a network of reactions for the thermal atomic layer deposition of Mo on itself. The slab was cut from the crystal at rev-vdW-DF2's lattice (a = 3.149 Å), and is 8.2 Å thick, with its lowest 45% of atoms held. It has narrow (110) terraces, between close-packed steps. In rev-vdW-DF2's tests of this slab with Cl, CO and an adatom, a finer k-mesh than the energies' moved an energy of adsorption by up to 0.02 eV (0.9%), a wider cell (where the site was the same) by 0.010 eV (0.5%), and more held layers by 0.007 eV (0.4%), where the percentages are of those energies' mean size.", "method": "Plane-wave PAW DFT. rev-vdW-DF2 made the structures and vibrations, from starts that learned potentials proposed, and r²SCAN+rVV10, optB88-vdW and RPBE are single points on those structures. optB88-vdW is close kin to rev-vdW-DF2, so their agreement shows little, and RPBE has no dispersion, so it binds large fragments too weakly. A star marks what is adsorbed. Each fragment is alone in its cell on a clean face, where a film that grows is crowded and rough. Energies are electronic, with no zero-point energy unless they say so. The slab is Mo66, with its lowest 30 atoms held, in a cell of 1.11 nm² by 25 Å, with a dipole correction. Its k-mesh is 2×2 shifted for structures and 3×3 for energies, which are extrapolated from a Gaussian smearing of 0.2 eV. Each energy had a search for lower electronic states. rev-vdW-DF2's also tested for a magnet, and the other methods have spin only where it found one. Free molecules and solids were relaxed in rev-vdW-DF2 too, in cells and meshes of their own, and each method has one cutoff for them and the slab. Atoms count as bonded within 1.22 times the sum of their covalent radii plus 0.1 Å, and hollows of different stacking aren't told apart. Wavenumbers are with the slab held still, so by the reduced mass the stretch of a bond to one of its atoms is too low, by up to about half where that atom is much the lighter.", "search": "The learned potential PET-MAD relaxed 112 starts, which were made by docking it at random sites. It then tried 96 changes to the lowest. Another learned potential relaxed 144 more starts. DFT relaxed 2 of the proposed structures.", "known_errors": ["Against 9 binding energies of H, O and small molecules on Ru, Rh and Ir, derived from measurements, the mean absolute error was 0.33 eV (29% of the mean size) in rev-vdW-DF2, 0.49 (43%) in r²SCAN+rVV10, 0.33 (29%) in optB88-vdW and 0.29 (25%) in RPBE. In rev-vdW-DF2, all of them were too strong. RPBE's error is mostly that of NH₃ and two alkanes, which it binds too weakly or not at all. In rev-vdW-DF2, 7 differences between them of over 0.2 eV (0.61 on average) were 25% off, and 100% had the right sign. So rev-vdW-DF2 missed our pass mark (0.2 eV and 25%, with differences under 50% off and 85% right in sign). Trends between faces are barely tested. No measured case had a halogen, a precursor or a large ligand, or was on Mo or a compound.", "In all 26 whole reactions that were checked against tabulated enthalpies (of metal halides, carbonyls and RuO₄), all four methods put the way from the gaseous precursor to the film too far uphill, by a mean 1.6 to 1.9 eV a molecule (47% to 57% of the mean size). Their spread doesn't show this error, and how it's shared among the steps is unknown.", "A random 75 early fragments were searched again, about three times as hard and from another seed. In rev-vdW-DF2 that found a state over 0.1 eV lower (3% of a mean formation energy) in 6 of them, by at most 0.8 eV. The larger ones among them had had about 50 to 65 starts on PET-MAD, where later ones have 112."], "first_starts_that_became_something_else_on_PET-MAD": {"Mo(CH3)Cl* + 2 Cl*": 30, "Mo(CH3)Cl2* + Cl*": 21, "MoCl* + CH3* + 2 Cl*": 3, "Mo(CH3)* + 3 Cl*": 2, "others": 1}, "run_times": ["a search for a fragment's poses with the learned potential PET-MAD (74 atoms): 523 s on 16 vCPUs (AMD EPYC).", "relaxations with a learned potential, and not DFT (74 atoms): 38 s on one shared H100.", "rev-vdW-DF2 relaxation of a slab, 3 runs (66 to 74 atoms): 29 to 354 s each on 16 vCPUs (AMD EPYC, Intel Xeon).", "rev-vdW-DF2 single point on a slab, with a search for lower electronic states, 2 runs (66 atoms): 16 to 300 s each on 16 vCPUs (AMD EPYC).", "r²SCAN+rVV10 single point on a slab, with a search for lower electronic states (66 atoms): 117 s on 16 vCPUs (AMD EPYC).", "optB88-vdW single point on a slab, with a search for lower electronic states (66 atoms): 36 s on 16 vCPUs (AMD EPYC).", "RPBE single point on a slab, with a search for lower electronic states (66 atoms): 34 s on 16 vCPUs (AMD EPYC)."]}